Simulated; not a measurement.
{"formula": "HfTi2Mo", "space_group": "P4/mmm", "property": "orbital make-up of the electronic states", "method": {"name": "r²SCAN, with Löwdin's projections of the states", "program": "our DFT code", "known_error": "In our tests on 61 crystals, our DFT code and VASP agreed within 0.05 eV on a centre and 1 point on a share nine times in ten, but another choice of orbitals often changes a share by 10 to 60% of itself, and typically moves a centre by 0.1 eV, or by 0.3 for an early metal's d and 0.7 for a metal's p."}, "notes": ["Our DFT code projects the states on free atoms' orbitals, made orthogonal by Löwdin's method, and our own script averages over energy, so counts and shares are approximate.", "A shell's centre is the mean energy of the middle 80% of its filled states, over all its element's atoms, and its marks are the means around their 10% and 90% points. Its count includes its share of the bonds, so a formally empty shell has one too.", "Energies are from the Fermi level, and states are counted down to −17 eV. A shell may have gaps between its marks, so its centre is a mean and needn't be a level. Weight in a distant band can pull a mark far out, and the centre too.", "Densities of states are of both spins, and are converged to about 5%, except beside narrow peaks and in dips. Those at the Fermi level are averaged over about 0.1 eV, so beside a steep edge they take in its tail.", "The rest of the states lies in shells that aren't named, such as most elements' outer s, or in no orbital, as between the atoms. Most metals' empty p shells aren't projected on, so their neighbours' counts and shares take in part of that weight.", "These states are calculated without spin–orbit coupling, which would split Hf 5d."], "structure": {"cell": {"a": 3.235, "c": 6.799}, "sites": [["Hf", "1a", 0, 0, 0], ["Ti", "2h", 0.5, 0.5, 0.2894], ["Mo", "1b", 0, 0, 0.5]], "relaxed_in": "r²SCAN", "starting_structure": "a calculated one from the Alexandria database"}, "values": {"filled_shells": {"Hf 5d": {"electrons_per_atom": 3.1, "centre_eV": -1.42, "lower_mark_eV": -3.1, "upper_mark_eV": -0.2}, "Ti 3d": {"electrons_per_atom": 2.9, "centre_eV": -1.39, "lower_mark_eV": -3.0, "upper_mark_eV": -0.2}, "Mo 4d": {"electrons_per_atom": 5.5, "centre_eV": -1.82, "lower_mark_eV": -3.2, "upper_mark_eV": -0.5}}, "states_at_the_fermi_level_per_eV_per_atom": 1.53, "mean_states_per_eV_per_atom_in_ranges_from_the_fermi_level": {"−1.5 to 0 eV": 1.4, "−0.3 to 0 eV": 1.53, "0 to 0.3 eV": 1.35, "0 to 1.5 eV": 0.94}, "shares_at_the_fermi_level_percent": {"Ti 3d": 43, "Hf 5d": 24, "Mo 4d": 19, "the rest": 14}, "states_at_the_fermi_level_per_eV_per_atom_of_its_element": {"Hf 5d": 1.44, "Ti 3d": 1.32, "Mo 4d": 1.18}}, "ground_state": {"method": "r²SCAN", "program": "our DFT code", "energy_above_hull_meV_per_atom": 71, "magnetic_order": "none"}, "notes_on_the_results": {"notes": ["Within 1.5 eV of the Fermi level the density of states, per eV and atom and averaged over about 0.1 eV, is highest (1.82) at −1.40 eV. It stays above half of that from −1.73 to +0.68 eV, which reaches beyond those 1.5 eV. Within 1.5 eV of the Fermi level it is lowest (0.61) at +1.00 eV.", "The remaining notes are on the crystal's structure and ground state.", "Another structure of this formula, one from Alexandria in space group Immm, lies 51 meV per atom below the crystal."]}, "run_times": {"this_property": ["Our DFT code, r²SCAN single point with density of states (4 atoms, 726 k-points, 4,000-point k-mesh for the density of states): 18 s on 4 vCPUs (Intel Xeon)."]}}